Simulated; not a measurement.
{"material": "amorphous SiO₂/largely crystalline HfO₂ with an oxide layer of 75% Sc and 25% Sm", "family": "dipole layers between amorphous silica and largely crystalline hafnia", "design": {"dopant": "Sm", "codopant": "Sc", "share": 75}, "added_cations_1e14_per_cm2": {"Sc": 5.44, "Sm": 1.81}, "method": "Learned potentials made this structure. NEP89 quenched the two films, and PET-MAD relaxed them, and then, with every mass set to 25 u, melted the middle of the stack at 5000 K, held it at 3200 K for 4.5 ps, cooled it to 1400 K in 9 ps and then to 100 K, and relaxed it. r²SCAN in our DFT code at 500 eV (PAW, Γ point, dipole correction) then relaxed it for up to 12 steps, towards 0.12 eV/Å. Atoms tagged 0 stayed where the potentials put them, and those tagged 2 moved as one body. The undoped stacks' and crystalline oxides' values were calculated beforehand in our DFT code, with the same PAW files. A threshold shift is the vacuum step of a blank, which is the same stack with a layer of HfO₂, less this stack's. The learned potential is poor for open 4f shells, so it melted Y in place of Sm, and only the DFT relaxation tells the two apart. There Sm is trivalent, with its 4f electrons held in the core, so their levels are left out of the gap.", "check_against_measurements": "This method missed its check: for six elements, differences between mean shifts were 0.32 V off, where 0.25 was allowed and predicting no change gives 0.44. That supports a large change's direction, and not its size. The other quantities are unchecked. Measured with Sc alone, in other stacks: −0.05 V for a whole film of its oxide, with fixed charge taken out (Adachi et al., ECS Transactions 11(4), 157, 2007). No measured shift was compared for Sm.", "limits": "There is no silicon channel, gate metal or fixed charge, and the layer was put at the interface by hand. The potentials have no explicit long-range electrostatics. PET-MAD's energies favour large dipoles more than r²SCAN's do, so it probably exaggerates differences between layers. The slab's free faces can set its gap. The melt's height is fixed by an assumed volume for each oxide, which the added thickness mostly repeats.", "note": "This is one small glass. Its step scatters from glass to glass by 0.6 to 1.2 V, depending on the layer, so only the mean of many is a prediction. A state's shares are as our DFT code divides it among the atoms, and another division would give other shares.", "caution": "Some of these results are doubtful; see the notes after them.", "zero_of_the_shifts": "The blank only adds HfO₂ to HfO₂, which should shift nothing, yet its vacuum step lies 0.26 ± 0.05 V from that of the stack with no layer, for an unknown cause. So the zero of these shifts is unsure by about that much, and those from the blank were mostly more negative than the measured ones. This layer's mean shift is negative from the blank and positive from the stack with no layer, so the calculation doesn't show which way it moves a threshold.", "threshold_shift_of_all_cells_V": {"mean": -0.193, "standard_error": 0.064, "cells": 128, "mean_from_the_stack_with_no_layer": 0.072}, "r2SCAN": {"vacuum_step_hafnia_less_silica_eV": -1.319, "slab_gap_eV": 4.163, "highest_filled_state_shares": {"Si": 0.0, "O": 0.94, "Hf": 0.04, "Sc": 0.01, "Sm": 0.01}, "lowest_empty_state_shares": {"Si": 0.01, "O": 0.27, "Hf": 0.09, "Sc": 0.62, "Sm": 0.01}, "threshold_shift_V": -0.224, "largest_force_left_eV_per_angstrom": 0.483, "dopants": {"Sc": {"effective_coordination_number": 4.63, "oxygen_bond_angstrom": 2.07, "share_of_its_oxygens_on_Si": 0.42, "share_of_its_oxygens_on_Hf": 0.67}, "Sm": {"effective_coordination_number": 6.27, "oxygen_bond_angstrom": 2.375, "share_of_its_oxygens_on_Si": 0.29, "share_of_its_oxygens_on_Hf": 0.71}}, "Si_O_Si_bridges": 42, "oxygens_on_one_Si": 12, "O_O_bonds": 0}, "structure_from_the_learned_potentials": {"cell_angstrom": [10.5, 10.5, 29.0], "elements": "Si O Si Si Si O O O O Si O O Si O O O O O Si O O Si O O Si Si O Si O Si O O O O Si O O Si O Si O O O Si Si O Si Si Si O Si O O O Si O O O O O O O O Si O O O O O Si O O Hf O Hf O O O O O O Hf O O O Hf Hf O Hf O O Hf Hf Hf O O Hf O Hf O O Hf Hf Hf O Hf O O O Hf O O Hf Hf Hf O O O O O O Hf O O Hf O O O O O O O O O O Hf O O Hf Hf O O O O O O O O O Sc O O O Sc Sc O O Sc O Sm O Sm Sc Sc", "tags": "00001001110001000001110011011001110110111000011011000011100110111100100022121212221221212222211121112112212222112212212112211122222111111211111111111111111111111111", "positions_angstrom": [[8.664, 9.329, 6.403], [10.185, 8.838, 6.342], [7.684, 6.596, 6.256], [7.259, 2.282, 8.682], [8.799, 8.388, 11.329], [2.057, 10.131, 6.324], [5.978, 1.662, 7.888], [2.914, 5.156, 11.414], [4.682, 6.503, 12.589], [2.74, 2.342, 9.33], [9.453, 3.037, 5.409], [3.985, 9.291, 7.799], [4.941, 5.082, 6.429], [10.262, 0.106, 9.573], [10.035, 4.465, 7.658], [1.264, 8.725, 8.388], [8.048, 9.364, 7.923], [1.68, 3.224, 8.455], [7.469, 8.053, 8.722], [4.844, 1.0, 12.221], [3.736, 7.348, 9.989], [2.16, 9.505, 12.527], [6.226, 5.941, 5.913], [8.746, 0.332, 5.792], [5.279, 4.284, 9.285], [4.162, 6.215, 11.079], [8.416, 2.32, 7.566], [9.188, 0.756, 10.655], [4.151, 3.158, 9.48], [5.539, 1.998, 6.342], [4.389, 0.881, 6.072], [1.072, 6.664, 12.27], [10.117, 8.081, 10.399], [7.882, 1.39, 9.901], [3.386, 0.126, 7.113], [2.125, 2.098, 10.794], [0.559, 5.097, 10.088], [2.026, 5.938, 6.276], [8.774, 9.985, 11.603], [4.987, 9.906, 11.838], [6.789, 3.712, 9.22], [6.88, 1.986, 5.419], [7.811, 8.13, 5.654], [4.512, 8.522, 9.1], [0.859, 4.606, 8.572], [0.575, 4.233, 12.561], [4.469, 1.878, 13.558], [1.22, 8.806, 6.766], [1.28, 5.245, 11.515], [5.345, 5.283, 10.535], [9.922, 4.499, 6.029], [8.8, 5.603, 5.634], [1.813, 5.718, 7.877], [5.887, 7.891, 8.582], [1.378, 6.983, 13.857], [3.1, 2.842, 13.412], [6.245, 9.16, 12.48], [4.932, 5.23, 8.033], [3.539, 5.602, 5.811], [1.674, 9.427, 10.995], [1.857, 0.407, 13.221], [0.9, 5.006, 5.513], [4.828, 9.688, 10.228], [0.601, 9.221, 9.787], [7.63, 7.973, 10.299], [8.588, 7.454, 12.627], [4.967, 3.49, 6.118], [1.839, 7.519, 6.023], [1.465, 8.601, 13.745], [8.409, 1.913, 5.995], [7.998, 6.759, 7.87], [3.024, 1.074, 8.357], [6.274, 5.36, 22.065], [7.386, 3.611, 21.775], [4.518, 0.225, 19.482], [10.107, 0.108, 21.577], [3.276, 6.707, 18.13], [7.716, 1.862, 23.589], [0.344, 1.899, 14.535], [4.907, 1.858, 23.541], [10.106, 3.604, 21.573], [3.61, 0.108, 23.164], [3.02, 8.671, 16.324], [2.138, 0.107, 21.772], [7.387, 0.113, 21.775], [1.955, 8.345, 18.116], [1.022, 1.858, 22.054], [5.786, 5.473, 19.892], [1.024, 8.858, 22.056], [2.465, 8.859, 23.586], [2.465, 1.86, 23.58], [8.862, 3.608, 23.162], [1.024, 5.357, 22.055], [7.189, 5.784, 18.291], [8.936, 2.052, 18.95], [5.412, 0.264, 17.745], [6.275, 8.862, 22.063], [10.175, 8.953, 16.121], [9.982, 6.866, 19.563], [8.695, 10.007, 18.446], [4.858, 0.111, 21.581], [4.741, 7.403, 19.492], [10.183, 3.546, 19.406], [8.861, 0.11, 23.164], [7.718, 5.359, 23.591], [9.728, 2.582, 16.006], [10.159, 1.859, 23.533], [4.908, 5.359, 23.539], [2.136, 7.108, 21.773], [6.271, 1.861, 22.064], [4.474, 0.88, 14.836], [8.753, 5.07, 19.343], [3.61, 7.107, 23.165], [3.608, 3.608, 23.164], [10.485, 0.359, 18.969], [10.105, 7.107, 21.573], [4.908, 8.858, 23.536], [1.672, 10.294, 17.9], [2.465, 5.358, 23.585], [8.179, 6.332, 16.568], [6.223, 1.763, 19.863], [8.864, 7.108, 23.164], [7.718, 8.864, 23.59], [0.866, 1.934, 19.921], [5.182, 3.372, 19.411], [10.371, 1.048, 17.03], [4.857, 7.108, 21.58], [10.16, 5.356, 23.53], [4.857, 3.608, 21.581], [2.137, 3.61, 21.768], [10.16, 8.853, 23.532], [7.245, 9.834, 16.206], [0.571, 8.736, 19.755], [5.886, 8.964, 19.96], [3.397, 8.967, 19.464], [8.499, 8.587, 17.013], [0.765, 5.307, 19.981], [7.386, 7.112, 21.78], [1.12, 2.191, 12.573], [4.153, 6.905, 16.201], [0.002, 3.943, 17.352], [0.403, 6.95, 17.761], [5.712, 7.135, 17.694], [0.044, 6.485, 14.611], [8.232, 7.515, 18.849], [5.499, 3.152, 13.766], [3.711, 9.145, 12.545], [6.234, 4.0, 17.757], [5.419, 7.997, 15.092], [9.125, 5.56, 13.389], [9.124, 4.306, 15.016], [7.78, 2.188, 16.214], [9.916, 1.807, 11.616], [5.274, 9.923, 15.887], [6.379, 7.409, 13.381], [4.804, 5.146, 15.451], [2.658, 6.262, 14.554], [4.011, 4.729, 13.686], [3.744, 2.1, 19.206], [6.773, 4.033, 15.342], [7.216, 5.556, 13.75], [1.165, 10.389, 15.592], [7.458, 1.01, 17.885], [10.073, 5.685, 16.385]]}, "structure_after_r2SCAN": {"cell_angstrom": [10.5, 10.5, 29.0], "elements": "Si O Si Si Si O O O O Si O O Si O O O O O Si O O Si O O Si Si O Si O Si O O O O Si O O Si O Si O O O Si Si O Si Si Si O Si O O O Si O O O O O O O O Si O O O O O Si O O Hf O Hf O O O O O O Hf O O O Hf Hf O Hf O O Hf Hf Hf O O Hf O Hf O O Hf Hf Hf O Hf O O O Hf O O Hf Hf Hf O O O O O O Hf O O Hf O O O O O O O O O O Hf O O Hf Hf O O O O O O O O O Sc O O O Sc Sc O O Sc O Sm O Sm Sc Sc", "tags": "00001001110001000001110011011001110110111000011011000011100110111100100022121212221221212222211121112112212222112212212112211122222111111211111111111111111111111111", "positions_angstrom": [[8.664, 9.329, 6.403], [10.185, 8.838, 6.342], [7.684, 6.596, 6.256], [7.259, 2.282, 8.682], [8.818, 8.474, 11.308], [2.057, 10.131, 6.324], [5.978, 1.662, 7.888], [2.908, 5.208, 11.401], [4.698, 6.587, 12.536], [2.754, 2.354, 9.315], [9.453, 3.037, 5.409], [3.985, 9.291, 7.799], [4.941, 5.082, 6.429], [10.25, 0.163, 9.514], [10.035, 4.465, 7.658], [1.264, 8.725, 8.388], [8.048, 9.364, 7.923], [1.68, 3.224, 8.455], [7.469, 8.053, 8.722], [4.801, 1.084, 12.145], [3.717, 7.359, 9.959], [2.172, 9.652, 12.437], [6.226, 5.941, 5.913], [8.746, 0.332, 5.792], [5.284, 4.287, 9.28], [4.169, 6.247, 11.051], [8.416, 2.32, 7.566], [9.193, 0.813, 10.609], [4.165, 3.158, 9.467], [5.539, 1.998, 6.342], [4.389, 0.881, 6.072], [1.13, 6.824, 12.179], [10.12, 8.15, 10.37], [7.845, 1.387, 9.898], [3.386, 0.126, 7.113], [2.125, 2.156, 10.768], [0.56, 5.16, 10.062], [2.026, 5.938, 6.276], [8.822, 10.064, 11.592], [4.988, 9.985, 11.792], [6.796, 3.721, 9.208], [6.88, 1.986, 5.419], [7.811, 8.13, 5.654], [4.512, 8.522, 9.1], [0.859, 4.606, 8.572], [0.532, 4.401, 12.529], [4.381, 1.974, 13.456], [1.22, 8.806, 6.766], [1.279, 5.377, 11.477], [5.339, 5.288, 10.531], [9.922, 4.499, 6.029], [8.8, 5.603, 5.634], [1.813, 5.718, 7.877], [5.887, 7.891, 8.582], [1.378, 7.185, 13.765], [3.028, 2.961, 13.368], [6.271, 9.295, 12.432], [4.932, 5.23, 8.033], [3.539, 5.602, 5.811], [1.691, 9.533, 10.915], [1.909, 0.587, 13.078], [0.9, 5.006, 5.513], [4.835, 9.708, 10.194], [0.596, 9.286, 9.749], [7.638, 8.021, 10.302], [8.632, 7.568, 12.618], [4.967, 3.49, 6.118], [1.839, 7.519, 6.023], [1.449, 8.797, 13.656], [8.409, 1.913, 5.995], [7.998, 6.759, 7.87], [3.024, 1.074, 8.357], [6.324, 5.716, 21.811], [7.436, 3.966, 21.52], [4.239, 0.492, 19.138], [10.157, 0.463, 21.323], [3.25, 7.001, 17.871], [7.766, 2.217, 23.334], [0.341, 2.117, 14.424], [4.957, 2.213, 23.286], [10.156, 3.959, 21.318], [3.66, 0.463, 22.909], [3.279, 9.03, 16.175], [2.188, 0.462, 21.517], [7.437, 0.468, 21.521], [2.026, 8.689, 17.838], [1.072, 2.213, 21.8], [5.92, 5.82, 19.656], [1.074, 9.213, 21.802], [2.516, 9.214, 23.332], [2.515, 2.216, 23.326], [8.912, 3.963, 22.907], [1.074, 5.712, 21.801], [7.264, 6.204, 17.987], [9.107, 2.422, 18.574], [5.429, 0.47, 17.555], [6.325, 9.217, 21.809], [10.848, 9.464, 16.47], [10.053, 7.199, 19.325], [8.946, 10.403, 18.18], [4.908, 0.466, 21.326], [4.794, 7.707, 19.274], [10.331, 3.9, 19.151], [8.911, 0.465, 22.909], [7.768, 5.714, 23.336], [9.815, 2.726, 15.999], [10.21, 2.214, 23.279], [4.958, 5.714, 23.285], [2.186, 7.463, 21.518], [6.322, 2.216, 21.81], [4.305, 0.98, 14.757], [8.917, 5.434, 18.895], [3.66, 7.462, 22.91], [3.658, 3.963, 22.909], [10.787, 0.687, 18.732], [10.155, 7.462, 21.319], [4.958, 9.213, 23.282], [2.345, 10.788, 18.091], [2.515, 5.713, 23.331], [8.314, 6.747, 16.329], [6.357, 2.161, 19.612], [8.914, 7.463, 22.91], [7.768, 9.219, 23.336], [0.987, 2.304, 19.712], [5.284, 3.729, 19.174], [11.015, 1.49, 16.94], [4.907, 7.464, 21.326], [10.21, 5.711, 23.276], [4.907, 3.963, 21.327], [2.187, 3.965, 21.514], [10.21, 9.208, 23.278], [7.446, 9.822, 15.978], [0.636, 9.092, 19.469], [5.899, 9.278, 19.692], [3.365, 9.08, 19.427], [8.885, 8.903, 16.847], [0.859, 5.663, 19.738], [7.436, 7.467, 21.526], [1.068, 2.349, 12.495], [4.171, 7.103, 16.01], [0.252, 4.185, 17.157], [0.425, 7.253, 17.52], [5.714, 7.411, 17.439], [0.04, 6.718, 14.523], [8.317, 7.919, 18.606], [5.426, 3.221, 13.642], [3.709, 9.237, 12.5], [6.377, 4.356, 17.533], [5.474, 8.133, 14.902], [9.148, 5.663, 13.344], [9.167, 4.448, 15.003], [7.885, 2.198, 16.144], [9.895, 1.922, 11.519], [5.443, 10.019, 15.755], [6.449, 7.504, 13.283], [4.788, 5.293, 15.333], [2.652, 6.479, 14.472], [3.984, 4.84, 13.618], [3.836, 2.502, 18.927], [6.791, 4.058, 15.221], [7.243, 5.618, 13.603], [1.832, 10.905, 15.478], [7.501, 1.278, 17.941], [10.121, 5.862, 16.295]]}, "notes_on_the_results": {"known_limit": "Where our DFT code holds a lanthanide's 4f shell in the core, it uses pslibrary's PAW files with an added f projector. That projector was set by agreement with VASP, so a repeat in VASP isn't wholly independent. "}, "run_times": ["melt and quench of 2 cells with the learned potential PET-MAD, 64 runs (164 atoms): 2,531 to 5,647 s each on 4 vCPUs (AMD EPYC, Intel Xeon).", "r²SCAN relaxation in our DFT code, 128 runs (164 atoms): 131 to 772 s each on 16 vCPUs (AMD EPYC, Intel Xeon).", "HSE06 single point in our DFT code, 4 runs (164 atoms): 539 to 1,003 s each on 16 vCPUs (AMD EPYC, Intel Xeon)."]}